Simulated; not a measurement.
{"formula": "Rb6Br5", "space_group": "C2/m", "property": "Bader charges", "method": {"name": "r²SCAN+rVV10, with Bader's analysis of the density", "program": "our DFT code", "known_error": "In our tests on over 100 crystals, our DFT code's and VASP's mean charges of an element differed by 0.01 e in the median, and by about 0.3 e at most, in perchlorates, where our DFT code's match a calculation with all the electrons."}, "notes": ["A Bader charge is not an oxidation state: in a salt it's usually smaller, and in an alloy it also counts how the atoms share the space.", "Our own script averages the atoms' charges, and gives any maximum of the density on a bond between two like atoms of a non-metal or metalloid to those atoms.", "Electrons between the atoms, as in an electride, count as an atom's unless the density has a maximum there.", "The remaining notes are on the crystal's structure and ground state.", "Without a U, r²SCAN+rVV10 can turn an insulating oxide or halide with moments into a metal.", "r²SCAN+rVV10 can give a metal moments that are too large, or that the real one lacks, and can choose the wrong order."], "values": {"mean_charges_e": {"Rb": 0.79, "Br": -0.86}, "mean_basin_volumes_Å3": {"Rb": 33.3, "Br": 50.5}, "electrons_outside_the_atoms_per_formula_unit": 0.47}, "structure": {"cell": {"a": 8.408, "b": 14.56, "c": 8.407, "beta": 109.51}, "sites": [["Rb", "4i", 0.2506, 0, 0.7507], ["Rb", "8j", 0.2507, 0.1663, 0.2508], ["Br", "2a", 0, 0, 0], ["Br", "4g", 0, 0.3321, 0], ["Br", "4h", 0, 0.1664, 0.5]], "relaxed_in": "r²SCAN+rVV10", "starting_structure": "a calculated one from the Alexandria database"}, "ground_state": {"method": "r²SCAN+rVV10", "program": "our DFT code", "energy_above_hull_meV_per_atom": 33, "magnetic_order": "ferromagnetic"}, "notes_on_the_results": {"notes": ["The density has maxima away from the nuclei, whose 0.47 electrons per formula unit belong to no atom.", "The basins leave out 7% of the cell, where the density is under 0.001 electrons per bohr³ or belongs to no atom."]}, "run_times": {"this_property": ["Our DFT code, r²SCAN+rVV10 single point with Bader charges (11 atoms, 192 k-points, spin-polarised): 1.8 min on 16 vCPUs (Intel Xeon)."]}}